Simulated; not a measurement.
{"formula": "RbReO4", "space_group": "I4_1/a", "property": "phonon spectrum", "method": {"name": "harmonic phonons by finite displacements in r²SCAN", "program": "The DFT code for the forces and phonopy 4.13 for the interpolation, with our own scripts for the force constants and sums", "known_error": "In our tests of r²SCAN on insulators without moments, the highest optical frequency at Γ, without any longitudinal shift, was typically 1.3% from the measured one (91 crystals) and the entropy at 298 K 1.2% (62), with nine in ten within about 6 and 4%, but one soft polar mode was 30% too low."}, "notes": ["The force constants are from frozen waves at 4 distinct wavevectors, on a superlattice that is at least 11 Å across.", "The LO–TO splitting is from Born charges and ε∞ found by perturbation theory with r²SCAN.", "The sums over the modes are given whether or not the crystal survives to each temperature, and leave out anharmonicity and thermal expansion.", "An instability between the calculated wavevectors could be missed, as could a weak one to a uniform strain.", "The Debye temperature is that of a Debye spectrum with the same mean frequency, and can lie far from the usual one, which rests on the sound waves.", "The dispersion's lines are in the reciprocal axes of the conventional cell, and run from Γ up to the wave that doubles the primitive cell. A point with * is interpolated, which is least sure for the lowest branches, and can make a real mode imaginary. At ζ = 0 the longitudinal modes have their shift for that direction.", "Wavevectors q are in the reciprocal axes of the conventional cell.", "The values leave out spin–orbit coupling.", "The remaining notes are on the crystal's structure and ground state.", "The gap in r²SCAN is typically 20 to 30% too narrow, by our tests."], "structure": {"origin_choice": 2, "cell": {"a": 5.89, "c": 12.98}, "sites": [["Rb", "4a", 0, 0.25, 0.125], ["Re", "4b", 0, 0.25, 0.625], ["O", "16f", 0.1181, 0.0399, 0.7012]], "relaxed_in": "r²SCAN", "starting_structure": "a calculated one from the Materials Project"}, "values": {"has_imaginary_modes": false, "highest_frequency_cm-1": 1001, "optical_frequencies_at_gamma_cm-1": [45, 61, 61, 75, 75, 76, 76, 94, 99, 99, 102, 116, 136, 137, 137, 308, 319, 319, 334, 343, 349, 349, 353, 358, 361, 915, 915, 915, 924, 924, 938, 998, 999], "frequencies_at_zone_boundary_cm-1": {"q = (0, 0, 1)": [30, 30, 48, 48, 55, 55, 67, 67, 89, 89, 92, 92, 108, 108, 123, 123, 127, 127, 317, 317, 333, 333, 344, 344, 352, 352, 361, 361, 911, 911, 929, 929, 953, 953, 999, 999], "q = (1/2, 0, 1/2)": [38, 40, 44, 51, 54, 59, 70, 75, 81, 85, 90, 98, 109, 114, 115, 127, 130, 141, 311, 320, 328, 338, 339, 349, 352, 352, 354, 359, 917, 917, 922, 925, 932, 965, 999, 999], "q = (1/2, 1/2, 0)": [38, 38, 44, 44, 54, 54, 70, 70, 79, 79, 96, 96, 109, 109, 125, 125, 133, 133, 315, 315, 334, 334, 345, 345, 353, 353, 357, 357, 920, 920, 930, 930, 940, 940, 999, 999]}, "dispersion_cm-1": {"(ζ, 0, 0)": {"ζ = 0": [0, 0, 0, 45, 61, 61, 75, 76, 76, 85, 94, 99, 102, 114, 116, 136, 137, 137, 308, 319, 328, 334, 343, 349, 349, 353, 358, 361, 915, 915, 915, 924, 938, 970, 998, 999], "ζ = 1/2*": [37, 42, 42, 50, 58, 59, 67, 76, 81, 88, 91, 93, 107, 115, 123, 126, 127, 140, 312, 319, 327, 339, 339, 351, 352, 352, 352, 359, 915, 919, 922, 926, 931, 965, 998, 1000], "ζ = 1": [30, 30, 48, 48, 55, 55, 67, 67, 89, 89, 92, 92, 108, 108, 123, 123, 127, 127, 317, 317, 333, 333, 344, 344, 352, 352, 361, 361, 911, 911, 929, 929, 953, 953, 999, 999]}, "(ζ, ζ, 0)": {"ζ = 0": [0, 0, 0, 45, 61, 61, 75, 76, 76, 85, 94, 99, 102, 114, 116, 136, 137, 137, 308, 319, 328, 334, 343, 349, 349, 353, 358, 361, 915, 915, 915, 924, 938, 970, 998, 999], "ζ = 1/4*": [23, 31, 39, 49, 58, 60, 66, 76, 77, 90, 96, 97, 104, 108, 122, 127, 133, 141, 309, 320, 326, 338, 343, 348, 348, 351, 357, 361, 914, 920, 925, 927, 931, 961, 998, 1000], "ζ = 1/2": [38, 38, 44, 44, 54, 54, 70, 70, 79, 79, 96, 96, 109, 109, 125, 125, 133, 133, 315, 315, 334, 334, 345, 345, 353, 353, 357, 357, 920, 920, 930, 930, 940, 940, 999, 999]}, "(0, 0, ζ)": {"ζ = 0": [0, 0, 0, 45, 61, 61, 75, 75, 76, 76, 99, 99, 102, 110, 116, 136, 137, 137, 319, 319, 320, 334, 343, 349, 349, 353, 358, 363, 915, 915, 924, 924, 938, 966, 998, 999], "ζ = 1/2*": [20, 20, 30, 54, 54, 54, 70, 70, 84, 84, 96, 103, 103, 103, 117, 132, 133, 133, 318, 318, 324, 336, 344, 346, 351, 351, 361, 362, 912, 912, 927, 927, 943, 962, 999, 999], "ζ = 1": [30, 30, 48, 48, 55, 55, 67, 67, 89, 89, 92, 92, 108, 108, 123, 123, 127, 127, 317, 317, 333, 333, 344, 344, 352, 352, 361, 361, 911, 911, 929, 929, 953, 953, 999, 999]}}, "density_of_states": {"bin_width_cm-1": 100, "percent_of_modes": [33, 17, 0, 28, 0, 0, 0, 0, 0, 21, 1]}, "mean_frequency_cm-1": 347, "mean_frequency_by_element_cm-1": {"Rb": 81, "Re": 188, "O": 453}, "debye_temperature_of_the_mean_frequency_K": 665, "widest_gap_cm-1": 548, "branch_groups": [{"branches": 18, "range_cm-1": [0, 142], "kinetic_energy_percent": {"O": 41, "Rb": 33, "Re": 26}}, {"branches": 10, "range_cm-1": [308, 363], "kinetic_energy_percent": {"O": 93}}, {"branches": 6, "range_cm-1": [911, 970], "kinetic_energy_percent": {"O": 88, "Re": 12}}, {"branches": 2, "range_cm-1": [997, 1001], "kinetic_energy_percent": {"O": 100}}], "zero_point_energy_meV_per_atom": 64.5, "vibrational_free_energy_meV_per_atom": {"50 K": 63, "100 K": 59, "200 K": 40, "298 K": 13, "600 K": -105, "1000 K": -315}, "vibrational_entropy_J_per_K_mol_atoms": {"50 K": 5.6, "100 K": 12.6, "200 K": 22.6, "298 K": 29.7, "600 K": 44.4, "1000 K": 56.3}, "isochoric_heat_capacity_J_per_K_mol_atoms": {"50 K": 7.9, "100 K": 12.2, "200 K": 16.6, "298 K": 19.1, "600 K": 22.6, "1000 K": 24.0}, "isochoric_specific_heat_at_298_K_J_per_g_K": 0.341, "mean_on_site_force_constant_N_per_m": {"Rb": 37, "Re": 1269, "O": 305}, "rms_displacement_along_one_axis_at_298_K_Å": {"Rb": 0.15, "Re": 0.135, "O": 0.172}, "rms_displacement_along_one_axis_at_0_K_Å": {"Rb": 0.053, "Re": 0.039, "O": 0.073}, "rms_displacement_by_axis_at_298_K_Å": {"Rb": {"c": 0.143, "perpendicular to c": 0.154}, "Re": {"c": 0.14, "perpendicular to c": 0.132}, "O": {"c": 0.173, "perpendicular to c": 0.171}}}, "measured": ["Measured: standard entropy 27.8 J/(K·mol of atoms) (298 K).", "Measured: standard entropy 167 J/(mol K) (298 K)."], "ground_state": {"method": "r²SCAN", "program": "dft", "energy_above_hull_meV_per_atom": 0, "magnetic_order": "none"}, "notes_on_the_results": {"notes": ["The optical frequencies at Γ are without the shift of the longitudinal modes, which takes none above the highest.", "The zone's boundary is listed only where a wave doubles the cell. The softest mode there has 53% of its kinetic energy on Re, 25% on O and 22% on Rb, and moves the atoms mostly perpendicular to c. O moves furthest."]}, "run_times": {"this_property": ["r²SCAN single point, 11 runs (12 atoms, 4×4×4 k-mesh): 8 to 15 s each on 4 vCPUs (AMD EPYC), summing to 2.4 min.", "r²SCAN single point, 32 runs (24 atoms, 32 k-points): 9 to 14 s each on 16 vCPUs (AMD EPYC), summing to 6.0 min.", "r²SCAN DFPT permittivity and Born charges with their ground state (12 atoms, 4×4×4 k-mesh, further k-points of its own for the field's response): 8 s on 16 vCPUs (AMD EPYC).", "phonopy, phonon spectrum and thermal properties from given force constants (12 atoms): 4 s on 4 vCPUs (AMD EPYC).", "phonopy, phonon density of states from given force constants (12 atoms): 3 s on 4 vCPUs (AMD EPYC).", "phonopy, phonon dispersion from given force constants (12 atoms): 1 s on 4 vCPUs (AMD EPYC).", "Together these used 1.8 vCPU-hours."]}}